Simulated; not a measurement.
{"formula": "PuAu2Si2", "space_group": "I4/mmm", "property": "electric field gradients and quadrupole couplings", "method": {"name": "r²SCAN", "program": "dft", "known_error": "In our tests on 74 crystals, none a known magnet or with a U, 83 quadrupole couplings lay typically 10% from the measured ones, but small ones can be far off, and in four salts with nearly degenerate d orbitals Fe's Mössbauer splittings were mostly 1.6 to 3 times too large."}, "notes": ["The gradients are for atoms at rest. Vzz is the tensor's principal value of largest size. A coupling is the size of eQVzz/h, for the isotope's tabulated quadrupole moment Q (Stone, IAEA, INDC(NDS)-0833, 2021). The gradients are calculated with harder PAW data than usual, which can change the gradients at elements other than Au by about a tenth.", "Spin–orbit coupling is left out, which can move the gradients at and beside Pu and Au. In our tests it moved some heavy elements' by next to nothing, and Bi's in Bi₂Se₃ by over half.", "The gradients are those of the magnetic state, whose order, uneven filling of the orbitals or slight distortion can give a site a gradient or an asymmetry that the structure's symmetry forbids. Where it makes a site's atoms differ, the largest is given. An NQR line leaves out the hyperfine field of that order, which would split it.", "The remaining notes are on the crystal's structure and ground state.", "A partly filled 5f shell has several states in r²SCAN, and a calculation can end in one that is up to 0.1 eV per atom above the lowest, with another gap and another ranking of the magnetic orders. In our tests, r²SCAN's volumes for metals with moments on plutonium ran from 6% too small to 10% too large.", "The ground state's moments on plutonium are the spins alone, without the orbital moments that spin–orbit coupling brings. The real moments on plutonium, and their order, may be quite different, and in many such metals they vanish.", "DFT can miss strong correlation in the 5f bands of plutonium, so the real states at the Fermi level may be quite different.", "r²SCAN can give a metal moments that are too large, or that the real one lacks, and can choose the wrong order."], "caution": "Some of these results are doubtful; see the notes after them.", "structure": {"cell": {"a": 4.279, "c": 10.219}, "sites": [["Pu", "2a", 0, 0, 0], ["Au", "4d", 0, 0.5, 0.25], ["Si", "4e", 0, 0, 0.3869]], "relaxed_in": "r²SCAN", "starting_structure": "a calculated one from the Materials Project"}, "values": {"sites": {"Pu": {"Vzz_1e21_V_per_m2": null}, "Si": {"Vzz_1e21_V_per_m2": 0.7, "asymmetry": 0.14}}}, "ground_state": {"method": "r²SCAN", "program": "dft", "energy_above_hull_meV_per_atom": 0, "magnetic_order": "antiferromagnetic", "kind_of_order_is_decided_in_this_method": false}, "notes_on_the_results": {"notes": ["In 10²¹ V/m², Vzz comes out as +10.2 (asymmetry 0.14) at Pu. That isn't given as a value, since the f shell may be partly filled, and this calculation can't be relied on for which of its orbitals are filled.", "By Löwdin's projections, Au's d orbitals hold 9.56 electrons, and dxy + dx²−y² − (dxz + dyz)/2 − dz² is +0.04, with z along the axis of Vzz. These counts move charge from anions to cations, so they compare only between sites with like neighbours, and to about 0.03 electron. A positive imbalance makes Vzz more positive, but uneven p orbitals, which aren't counted, often outweigh it.", "At Si, a coarser mesh of k-points may change the gradient by up to a quarter, or by 0.04 × 10²¹ V/m² where it is small.", "The remaining notes are on the crystal's structure and ground state.", "The magnetic order is undecided, since the states that were compared may fill their orbitals differently."]}, "run_times": {"this_property": ["r²SCAN single point with electric field gradients, 2 runs (10 atoms, spin-polarised, 800 eV cutoff): 1.9 min (1,024 k-points) and 3.3 min (2,160 k-points) on 16 vCPUs (AMD EPYC).", "r²SCAN single point (10 atoms, 480 k-points, spin-polarised): 67 s on 16 vCPUs (Intel Xeon).", "Together these used 1.7 vCPU-hours."]}}